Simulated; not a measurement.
{"formula": "MoSe2", "space_group": "P6_3/mmc", "property": "lattice thermal conductivity", "of": {"temperature_K": 300}, "method": {"name": "the phonons' Boltzmann equation with three-phonon, four-phonon and isotope scattering, and wave-like tunnelling between branches, on forces from r²SCAN+rVV10", "program": "The DFT code, phono3py 4.13 and FourPhonon 1.3, with our own scripts for the force constants", "known_error": "In our test of r²SCAN+rVV10 near 300 K on 14 crystals of layers or chains, and none of molecules, it was typically a factor of 1.4 from the measured value, and mostly too high."}, "notes": ["The conductivity is a mean over directions, for the perfect lattice as it is at 0 K, whether or not that survives to this temperature.", "The force constants were fitted to the forces in 92 randomly displaced supercells, with Born charges found by perturbation theory with r²SCAN.", "Across weak bonds the value is the least sure: in three layered crystals, other random supercells moved it by 11 to 24%, and the ratio of the best direction to the worst by up to 37%.", "The strongest bonds set the cubic forces' share, which says little of a loosely held atom.", "The carriers' medians are weighted by the heat that each mode carries, and that of the free path needn't be the product of the other two. These medians follow whichever modes still carry the heat, so more scattering can raise them.", "The carriers' speed along a direction is only its part that way, and the figures that name no direction are of the mean.", "Branches are counted from the lowest at each wavevector.", "The phonons' mesh has 2,205 wavevectors, and a listed mode's share of the heat is that of all its equivalent wavevectors together. The modes nearest Γ also stand for the longer waves that the mesh misses, so their shares, and those of the lowest frequencies, depend on the mesh.", "The grains' walls are taken to scatter every phonon.", "Wavevectors q are in the reciprocal axes of the conventional cell."], "caution": "The crystal's structure or ground state is in some doubt; see the notes after the results.", "structure": {"cell": {"a": 3.305, "c": 13.092}, "sites": [["Mo", "2c", "1/3", "2/3", 0.25], ["Se", "4f", "1/3", "2/3", 0.6234]], "relaxed_in": "r²SCAN+rVV10", "starting_structure": "a calculated one from the Materials Project"}, "values": {"conductivity_W_per_m_K": 34, "conductivity_by_axis_W_per_m_K": {"a": 49, "b": 49, "c": 3.1}, "isotopically_pure_conductivity_W_per_m_K": 37, "conductivity_in_100_nm_grains_W_per_m_K": 14, "lattice_thermal_diffusivity_mm2_per_s": 18, "isochoric_heat_capacity_MJ_per_m3_K": 1.84, "heat_carriers": {"median_free_path_nm": 120, "median_speed_km_per_s": 2.9, "median_lifetime_ps": 29, "percent_of_heat_capacity_that_carries_half_the_heat": 3.1}, "heat_carriers_along_the_best_direction": {"median_speed_km_per_s": 2.6, "median_lifetime_ps": 28, "percent_of_heat_capacity_that_carries_half_the_heat": 2.0}, "heat_carriers_along_the_worst_direction": {"median_speed_km_per_s": 1.3, "median_lifetime_ps": 94, "percent_of_heat_capacity_that_carries_half_the_heat": 0.17}, "frequency_below_which_heat_is_carried_cm-1": {"50%": 61, "90%": 126}, "percent_of_heat_by_frequency_cm-1": {"0 to 20": 5, "20 to 40": 23, "40 to 60": 21, "60 to 80": 15, "80 to 100": 12, "100 to 120": 12, "120 to 140": 8, "over 140": 4}, "percent_of_heat_by_branch": {"1": 17, "2": 16, "3": 17, "4": 17, "5": 18, "6": 13, "7 to 18": 2}, "modes_that_carry_the_most_heat": [{"branch": 4, "at": "q = (1/21, 0, 1/5)", "equivalent_wavevectors": 12, "frequency_cm-1": 30, "speed_km_per_s": 4.9, "lifetime_ps": 240, "percent_of_heat": 4.9}, {"branch": 3, "at": "q = (1/21, 0, 0)", "equivalent_wavevectors": 6, "frequency_cm-1": 29, "speed_km_per_s": 5.1, "lifetime_ps": 280, "percent_of_heat": 3.6}, {"branch": 5, "at": "q = (1/21, 1/21, 1/5)", "equivalent_wavevectors": 12, "frequency_cm-1": 50, "speed_km_per_s": 4.9, "lifetime_ps": 97, "percent_of_heat": 1.8}, {"branch": 5, "at": "q = (1/21, 0, 2/5)", "equivalent_wavevectors": 12, "frequency_cm-1": 33, "speed_km_per_s": 4.2, "lifetime_ps": 120, "percent_of_heat": 1.6}, {"branch": 5, "at": "q = (1/21, 1/21, 2/5)", "equivalent_wavevectors": 12, "frequency_cm-1": 51, "speed_km_per_s": 4.6, "lifetime_ps": 76, "percent_of_heat": 1.2}, {"branch": 2, "at": "q = (1/21, 0, 1/5)", "equivalent_wavevectors": 12, "frequency_cm-1": 18, "speed_km_per_s": 2.8, "lifetime_ps": 160, "percent_of_heat": 1.1}, {"branch": 5, "at": "q = (1/21, 1/21, 0)", "equivalent_wavevectors": 6, "frequency_cm-1": 49, "speed_km_per_s": 4.9, "lifetime_ps": 100, "percent_of_heat": 1.0}, {"branch": 2, "at": "q = (1/21, 0, 0)", "equivalent_wavevectors": 6, "frequency_cm-1": 17, "speed_km_per_s": 3.0, "lifetime_ps": 220, "percent_of_heat": 1.0}], "heat_capacity_weighted_anharmonic_linewidth_percent_of_frequency": 0.3, "cubic_forces_at_classical_thermal_displacements_percent_of_harmonic": 12, "four_phonon_percent_of_heat_carrying_phonons_scattering": 2, "tunnelling_percent_of_conductivity": 0}, "measured": ["Measured: thermal conductivity 2.5 W/(m K) (along c, 295 K, time-domain thermoreflectance).", "Measured: thermal conductivity 30 W/(m K) (in the basal plane, 295 K, frequency-domain magneto-optical Kerr effect).", "Measured: thermal conductivity 35 W/(m K) (in the basal plane, 295 K, time-domain thermoreflectance)."], "ground_state": {"method": "r²SCAN+rVV10", "program": "dft", "energy_above_hull_meV_per_atom": 0, "magnetic_order": "none"}, "notes_on_the_results": {"notes": ["The conductivity would be 3% higher without four-phonon scattering, and 18% lower in the relaxation-time approximation.", "Our own correction for the longest sound waves, which phono3py's mesh samples poorly, gives 6% of the conductivity.", "A separate calculation of its harmonic spectrum, by frozen waves, found no imaginary mode at its own wavevectors.", "The remaining notes are on the crystal's structure and ground state.", "At its size, the gap in r²SCAN+rVV10 is typically 20 to 40% too narrow, by our tests, and can be under half the real one."]}, "run_times": {"this_property": ["Drawing of randomly displaced supercells: 1 s on 4 vCPUs (AMD EPYC).", "r²SCAN+rVV10 single point, 76 runs: from 16 s (24 atoms, 18 k-points) to 66 s (30 atoms, 24 k-points) on 16 vCPUs, summing to 48 min.", "r²SCAN+rVV10 single point, 20 runs: from 39 s (18 atoms, 18 k-points) to 95 s (24 atoms, 15 k-points) on 4 vCPUs, summing to 21 min.", "r²SCAN DFPT permittivity and Born charges with their ground state (6 atoms, 300 k-points, 400-point k-mesh for the field's response in a reduced basis): 2.1 min on 16 vCPUs (Intel Xeon).", "phono3py and FourPhonon, phonon Boltzmann transport with three-phonon scattering and randomly sampled four-phonon processes, after a fit of force constants to given forces (6 atoms, 2,205 three-phonon q-points): 6.1 min on 16 vCPUs (AMD EPYC).", "Together these used 16 vCPU-hours."]}}